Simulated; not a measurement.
{"formula": "TiFeRh6", "space_group": "P4/mmm", "property": "orbital make-up of the electronic states", "method": {"name": "r²SCAN, with Löwdin's projections of the states", "program": "our DFT code", "known_error": "In our tests on 61 crystals, our DFT code and VASP agreed within 0.05 eV on a centre and 1 point on a share nine times in ten, but another choice of orbitals often changes a share by 10 to 60% of itself, and typically moves a centre by 0.1 eV, or by 0.3 for an early metal's d and 0.7 for a metal's p."}, "notes": ["Our DFT code projects the states on free atoms' orbitals, made orthogonal by Löwdin's method, and our own script averages over energy, so counts and shares are approximate.", "A shell's centre is the mean energy of the middle 80% of its filled states, over all its element's atoms, and its marks are the means around their 10% and 90% points. Its count includes its share of the bonds, so a formally empty shell has one too.", "Energies are from the Fermi level, and states are counted down to −12 eV, or −17 for Ti 3d. A shell may have gaps between its marks, so its centre is a mean and needn't be a level. Weight in a distant band can pull a mark far out, and the centre too.", "Densities of states are of both spins, and are converged to about 5%, except beside narrow peaks and in dips. Those at the Fermi level are averaged over about 0.1 eV, so beside a steep edge they take in its tail.", "The rest of the states lies in shells that aren't named, such as most elements' outer s, or in no orbital, as between the atoms. Most metals' empty p shells aren't projected on, so their neighbours' counts and shares take in part of that weight.", "The remaining notes are on the crystal's structure and ground state.", "r²SCAN puts the magnetic metals Cr, Fe and Co too low in energy beside many of their compounds, so one that has been made can seem unstable, most of all where that element is among its competing phases.", "r²SCAN can give a metal moments that are too large, or that the real one lacks, and can choose the wrong order."], "values": {"filled_shells": {"Ti 3d": {"electrons_per_atom": 2.7, "centre_eV": -2.39, "lower_mark_eV": -4.9, "upper_mark_eV": -0.4}, "Fe 3d": {"electrons_per_atom": 6.4, "centre_eV": -3.66, "lower_mark_eV": -5.4, "upper_mark_eV": -1.0}, "Rh 4d": {"electrons_per_atom": 8.2, "centre_eV": -2.84, "lower_mark_eV": -5.1, "upper_mark_eV": -0.7}}, "states_at_the_fermi_level_per_eV_per_atom": 0.75, "mean_states_per_eV_per_atom_in_ranges_from_the_fermi_level": {"−1.5 to 0 eV": 1.33, "−0.3 to 0 eV": 1.0, "0 to 0.3 eV": 0.65, "0 to 1.5 eV": 0.87}, "shares_at_the_fermi_level_percent": {"Rh 4d": 69, "Fe 3d": 9, "Ti 3d": 8, "the rest": 14}, "states_at_the_fermi_level_per_eV_per_atom_of_its_element": {"Ti 3d": 0.5, "Fe 3d": 0.52, "Rh 4d": 0.69}}, "structure": {"cell": {"a": 5.371, "c": 3.803}, "sites": [["Ti", "1a", 0, 0, 0], ["Fe", "1c", 0.5, 0.5, 0], ["Rh", "2f", 0, 0.5, 0], ["Rh", "4k", 0.2528, 0.2528, 0.5]], "relaxed_in": "r²SCAN", "starting_structure": "a calculated one from the Alexandria database"}, "ground_state": {"method": "r²SCAN", "program": "our DFT code", "energy_above_hull_meV_per_atom": 17, "magnetic_order": "antiferromagnetic"}, "notes_on_the_results": {"notes": ["Within 1.5 eV of the Fermi level the density of states, per eV and atom and averaged over about 0.1 eV, is highest (1.64) at −0.95 eV. Within 1.5 eV of the Fermi level it is lowest (0.63) at +0.25 eV."]}, "run_times": {"this_property": ["Our DFT code, r²SCAN single point with density of states (16 atoms, 252 k-points, 1,224-point k-mesh for the density of states, spin-polarised): 65 s on 16 vCPUs (AMD EPYC)."]}}